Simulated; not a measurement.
{"formula": "In3AlSb4", "space_group": "I-42m", "property": "point defect", "of": {"defect": "Mg on In's site", "site": ["In", "2a", 0, 0, 0]}, "method": {"name": "r²SCAN+rVV10 supercell at one k-point, searched from several starting structures in PBEsol, corrected for its size, and set against HSE06's band edges", "program": "VASP 6.6.1, with our DFT code for the band edges and the permittivity, and pydefect 0.10.1 for the correction", "known_error": "Twenty-four acceptors' levels were 0.26 eV from measured ones on average, and mostly too deep; formation energies were 0.5 eV off for Schottky and Frenkel pairs, nearly all in halides, and a like calculation of neutral oxygen vacancies was 0.8 eV off."}, "notes": ["Only the nearest neighbours are listed, so longer bonds may be left out.", "The remaining notes are on the crystal's structure and ground state.", "Without spin–orbit coupling, a narrow gap in r²SCAN+rVV10 of a compound of Sb, Te, Hg or Tl can be too wide as well as too narrow.", "With spin–orbit coupling a gap in r²SCAN+rVV10 is usually too narrow, so it needn't be nearer the real one than the gap without."], "caution": "Some of these results are doubtful; see the notes after them.", "structure": {"cell": {"a": 6.425, "c": 12.845}, "sites": [["In", "2a", 0, 0, 0], ["In", "4d", 0, 0.5, 0.25], ["Al", "2b", 0, 0, 0.5], ["Sb", "8i", 0.2395, 0.2395, 0.3792]], "relaxed_in": "r²SCAN+rVV10", "starting_structure": "a guess, made by putting other elements into another crystal's structure, and relaxing or resizing it with learned potentials"}, "values": {"host_band_gap_eV": 0.83, "stable_charges": [0, -1], "transition_levels": [{"charges": "0/-1", "above_valence_band_eV": 0.02, "below_conduction_band_eV": 0.81, "kind": "shallow acceptor"}], "formation_energy_with_fermi_level_at_valence_band_top_eV": {"0": 0.64, "-1": 0.65}, "formation_energy_with_fermi_level_in_mid_gap_eV": 0.24, "growth_for_these_energies": {"favours_the_defect": "most", "chemical_potentials_from_elements_at_0_K_eV": {"Mg": -0.82, "In": -0.4}, "in_equilibrium_with": ["elemental Sb", "solid InSb from the Materials Project", "solid Mg₃Sb₂ from the Materials Project"]}}, "ground_state": {"method": "r²SCAN+rVV10", "program": "our DFT code", "energy_above_hull_meV_per_atom": 1, "magnetic_order": "none"}, "notes_on_the_results": {"notes": ["Charges from +1 to −1 were calculated, in a supercell of 48 atoms whose images lie 12.0 Å apart. There, at one mean-value k-point, away from Γ, VASP relaxed nine defect structures with PBEsol, and then, with r²SCAN+rVV10, the best at each charge that the defect held. A relaxation stops, often at its first step in the second functional, once it is predicted to gain under 4 meV more in the first or 8 meV in the second, and that gain is counted. One that runs out of steps may have up to 50 meV left. The size correction (after Kumagai and Oba) uses a static permittivity of 15.1 to 15.2 by axis. Of two sites it is on the one that is lowest at a charge of −1, by 0.05 eV in PBEsol. Its other charges were started only there, and on another site its levels may differ.", "Aligned by the mean electrostatic potential, HSE06's valence-band top lies 0.15 eV below r²SCAN+rVV10's, and its conduction-band bottom 0.10 eV above r²SCAN+rVV10's, whose gap is 0.59 eV with the supercell's settings. These values leave out spin–orbit coupling, which narrows the ground state's gap by 0.22 eV. Unless it is said below, a deep level stays put while those edges move, so its depth changes by that edge's shift.", "The level (0/−1) is shallow: no deeper state of its hole was found by a search that began in PBEsol, and a hydrogen-like model with a calculated band mass of 0.31 free-electron masses binds it by roughly 0.018 eV.", "At a charge of −1, it has 4 Sb at 2.79 Å, where In had 4 Sb at 2.83 Å.", "With the Fermi level less than 0.18 eV below the conduction-band bottom its energy is below zero, so it would form until it had pushed the Fermi level back."]}, "run_times": {"this_property": ["Our DFT code, r²SCAN single point, 2 runs (8 atoms): 7 s (32 k-points) and 11 s (147 k-points) on 4 vCPUs (AMD EPYC).", "Our DFT code, r²SCAN single point with band energies, 3 runs (8 atoms): from 11 s (5×5×5 k-mesh, bands at 3 k-points) to 20 s (5×5×5 k-mesh, bands at 61 k-points) on 4 vCPUs, summing to 48 s.", "Our DFT code, HSE06 single point with band energies (8 atoms, 75 k-points, bands at 1 k-point): 52 s on 16 vCPUs (AMD EPYC).", "Our DFT code, r²SCAN DFPT Γ-point phonons, permittivity and Born charges with their ground state (8 atoms, 147 k-points, further k-points of its own for the field's response): 71 s on 16 vCPUs (AMD EPYC).", "pydefect, finite-size charge corrections, 8 runs: 2 to 3 s each on 4 vCPUs, summing to 22 s.", "Its runs, timed or not, include those on the perfect crystal, and any on an element, but not those behind its hull of competing phases."]}}